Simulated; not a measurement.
{"formula": "AlAs", "crystal": "AlAs", "space_group": "F-43m", "property": "how much a point defect lowers the lattice thermal conductivity", "of": {"defect": "Sn on As's site", "site": "4c (0.25, 0.25, 0.25)", "charge": 0, "unpaired_electrons": 1, "masses_amu": {"Sn": 118.7, "As": 74.9}, "1e20_per_cm3_as_percent_of_the_atoms": 0.23}, "method": {"programs": "VASP 6.6.1, with our own scripts for the relaxations and force constants", "steps": ["The defect's spin and starting structure were taken from a separate search of ours in VASP, among several structures. By that search's energies in r²SCAN, set against HSE06's band edges, this is its stable charge for Fermi levels from 0.35 to 0.91 eV above the valence-band top, in a gap of 2.09 eV.", "The aim was to relax it in r²SCAN in supercells of 64 and 216 sites, and in HSE06 and PBEsol in 64, and to take its force constants from moving the nearby atoms by ±0.02 Å, for its scattering of phonons. The runs have a cutoff of 420 eV and one k-point, away from Γ, but for r²SCAN's relaxation in the small supercell, which has 4 symmetric ones."], "sites_in_the_supercells": {"small": 64, "large": 216}}, "no_result": "Its force constants in r²SCAN, in the small supercell, leave one distortion unstable, but relaxing along that gained under 1 meV. So either its well is too flat for these force constants to resolve, or the single k-point has softened it, and no harmonic scattering rates can be given.", "structure": {"host": {"cell_in_Å": {"r²SCAN": {"a": 5.677}, "HSE06": {"a": 5.676}, "PBEsol": {"a": 5.682}}, "sites_in_r²SCAN": [["Al", "4a", 0.0, 0.0, 0.0], ["As", "4c", 0.25, 0.25, 0.25]], "starting_structure": "a measured one from the Crystallography Open Database"}}, "run_times": ["r²SCAN relaxation in VASP, 4 runs (64 atoms): 329 to 1,547 s each on 32 vCPUs (AMD EPYC, Intel Xeon).", "r²SCAN relaxation in VASP, 3 runs (64 atoms): 122 to 135 s each on 16 vCPUs (AMD EPYC, Intel Xeon).", "r²SCAN force constants in VASP, 8 runs (64 atoms): 417 to 3,079 s each on 16 vCPUs (AMD EPYC, Intel Xeon).", "the change in the force constants, and the supercell's stability, 3 runs: 1 to 2 s each on 4 vCPUs (AMD EPYC, Intel Xeon)."]}